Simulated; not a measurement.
{"formula": "BaNiP2O7", "space_group": "P-1", "property": "magnetic ground state among collinear orders", "method": {"name": "r²SCAN+U (U = 2.4 eV on Ni)", "program": "dft", "known_error": "On oxides and halides with a U in our tests, it told rightly whether a magnet has a net moment or is an antiferromagnet in 158 of 184, missed measured ordered moments by 0.3 μB on average, and gave an order to 10 of 11 that really have none. Its competing phases and elements may have used one too. Put on one zero, their energies agreed within 0.13 meV per atom in nine of ten, but about one magnetic run in fifty ended in another state."}, "notes": ["The moments are spins alone, and a site's is that within a sphere whose radius is about 0.4 of its atom's shortest bond.", "A label such as O2 counts that element's sites, in the structure's order.", "In our tests on oxides of divalent Mn or Ni, the gap in r²SCAN with a U was mostly too narrow, by up to 1.8 eV."], "caution": "Some of these results are doubtful; see the notes after them.", "values": {"magnetic_order": "antiferromagnetic", "kind_of_order_is_decided_in_this_method": true, "net_moment_μB_per_formula_unit": 0.0, "site_moments_μB": {"Ni": [1.71, -1.71], "O2": [0.06, -0.06]}, "list_of_orders": [{"order": "the ground state's order (spins opposed in none of the Ni–Ni pairs at 3.12 Å, all at 4.37 Å, all at 5.88 Å and none at 6.19 Å)", "energy_meV_per_magnetic_atom": -2.4}, {"order": "spins opposed in none of the Ni–Ni pairs at 3.12 Å, all at 4.37 Å, none at 5.88 Å and none at 6.19 Å", "energy_meV_per_magnetic_atom": -2.4}, {"order": "spins opposed in none of the Ni–Ni pairs at 3.12 Å, all at 4.37 Å, all at 5.88 Å and all at 6.19 Å", "energy_meV_per_magnetic_atom": -2.4}, {"order": "spins opposed in none of the Ni–Ni pairs at 3.12 Å, all at 4.37 Å, none at 5.88 Å and all at 6.19 Å", "energy_meV_per_magnetic_atom": -2.4}, {"order": "spins opposed in all of the Ni–Ni pairs at 3.12 Å, none at 4.37 Å, all at 5.88 Å and none at 6.19 Å", "energy_meV_per_magnetic_atom": -0.4}, {"order": "parallel spins", "energy_meV_per_magnetic_atom": 0}]}, "structure": {"cell": {"a": 5.296, "b": 7.297, "c": 7.599, "alpha": 101.94, "beta": 91.8, "gamma": 95.33}, "sites": [["Ba", "2i", 0.1927, 0.2777, 0.4332], ["Ni", "2i", 0.1786, 0.1244, 0.9021], ["P", "2i", 0.2953, 0.6941, 0.9], ["P", "2i", 0.3128, 0.7706, 0.2843], ["O", "2i", 0.0902, 0.8923, 0.2979], ["O", "2i", 0.1077, 0.8483, 0.9108], ["O", "2i", 0.2093, 0.5266, 0.7554], ["O", "2i", 0.2748, 0.6286, 0.0898], ["O", "2i", 0.3028, 0.652, 0.4251], ["O", "2i", 0.4321, 0.2217, 0.1076], ["O", "2i", 0.4307, 0.114, 0.7088]], "relaxed_in": "r²SCAN+U (U = 2.4 eV on Ni)", "starting_structure": "a calculated one from the Materials Project"}, "ground_state": {"method": "r²SCAN+U", "program": "dft", "energy_above_hull_meV_per_atom": 0}, "notes_on_the_results": {"notes": ["By their coarse meshes of k-points, the list's energies can be several meV off.", "Spins are parallel out to 3.12 Å, and opposed in all of the Ni–Ni pairs at 4.37 Å and in all at 5.30 Å. The spins form alternating (1 −1 0) layers, 4.5 Å apart.", "This is the lowest state found from 17 collinear starts. The list's distances and energies, per Ni, are from rougher runs with fewer k-points, on the structure relaxed from parallel spins. With the full k-points, and relaxed only where that promised a gain, this state lies 2.4 meV per Ni below parallel spins. Relaxing this order promised next to no gain, so its structure is the one to which the parallel start relaxed. The list leaves out further states, from −0.4 up."]}}